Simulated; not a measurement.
{"formula": "Tl3AsSe3", "space_group": "R3m", "property": "effective masses", "method": {"name": "r²SCAN+rVV10 without spin–orbit coupling or phonons, as the bare bands' conductivity masses, averaged over each edge's carriers at 300 K", "program": "The DFT code and BoltzTraP2 26.3.1", "known_error": "In our tests against HSE06 with spin–orbit coupling, r²SCAN's mean masses were 8% off for the electrons of 12 semiconductors and 13% off for the holes of nine, which were mostly too light."}, "notes": ["A carrier's mass is the harmonic mean over directions.", "The distance to the next band is the least at one k-point, among the states within 0.1 eV of the edge.", "Spin–orbit coupling on its heavy atoms can change the masses markedly.", "Spin–orbit coupling splits a degenerate valence top, and can make the holes' density-of-states mass lighter.", "Coordinates of k are in the reciprocal axes of the conventional cell.", "The remaining notes are on the crystal's structure and ground state.", "Without spin–orbit coupling, a narrow gap in r²SCAN+rVV10 of a compound of Sb, Te, Hg or Tl can be too wide as well as too narrow."], "values": {"electron_mass_mₑ": 0.33, "electron_masses_by_direction_mₑ": {"in the ab plane": 0.34, "along c": 0.31}, "electron_density_of_states_mass_mₑ": 0.31, "effective_density_of_conduction_states_at_300_K_per_cm3": 4.4e+18, "conduction_bottom_at": "zone-boundary point k = (0, 1, 0.5)", "distance_to_the_next_conduction_band_eV": 0.95, "hole_mass_mₑ": 0.63, "hole_masses_by_direction_mₑ": {"in the ab plane": 1.2, "along c": 0.32}, "hole_density_of_states_mass_mₑ": 1.2, "effective_density_of_valence_states_at_300_K_per_cm3": 3.2e+19, "valence_top_at": "zone-boundary point k = (0, 1, 0.5)", "distance_to_the_next_valence_band_eV": 0.0}, "structure": {"cell": {"a": 9.901, "c": 7.114}, "sites": [["Tl", "9b", 0.1287, 0.8713, 0], ["As", "3a", 0, 0, 0.5905], ["Se", "9b", 0.1257, 0.8743, 0.4427]], "relaxed_in": "r²SCAN+rVV10", "starting_structure": "a calculated one from the Materials Project"}, "ground_state": {"method": "r²SCAN+rVV10", "program": "dft", "energy_above_hull_meV_per_atom": 0, "magnetic_order": "none"}, "notes_on_the_results": {"notes": ["Two bands meet at the valence top."]}, "run_times": {"this_property": ["r²SCAN+rVV10 single point with band energies (7 atoms, 5×5×5 k-mesh, bands at 44 k-points): 15 s on 4 vCPUs (AMD EPYC).", "r²SCAN+rVV10 single point with band energies, 5 runs (7 atoms, 5×5×5 k-mesh): from 10 s (bands at 119 k-points) to 15 s (bands at 320 k-points) on 16 vCPUs (AMD EPYC), summing to 64 s.", "BoltzTraP2, band interpolation and Boltzmann transport (7 atoms, 4 bands, 624 irreducible k-points): 22 s on 4 vCPUs (AMD EPYC).", "Together these used 20 vCPU-minutes."]}}